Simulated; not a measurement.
{"formula": "MnCl2", "space_group": "R-3m", "property": "relaxed structure and ground state", "method": {"name": "r²SCAN+D4", "program": "dft", "in_general": "The crystal is relaxed with density functional theory in a plane-wave PAW code, using r²SCAN+D4, with spin. That is r²SCAN, a meta-GGA functional, with the D4 correction for dispersion forces. DFT starts from a learned potential's guess (PET-MAD or PET-OMat) where that lies near the starting structure, and from the starting structure too where the guess goes far. A few collinear magnetic orders are tried wherever a moment survives, and the relaxation keeps the starting symmetry unless such an order lowers it. All this is at 0 K, for perfectly ordered crystals, without zero-point energy, spin–orbit coupling or a Hubbard U. D4 adds an attraction between pairs of atoms, whose strength goes by their elements, their numbers of neighbours and their estimated charges, and a term for triples. For many elements the pairs' strength can change abruptly with the number of neighbours, which put steps of up to 40 meV per atom in the energies of their measured crystals as we scaled the cells. Such steps turned up with Be, Na, Mg, K, Ca, Cr, Mn, Fe, Co, Ni, Rb, Sr, Tc, Ru, Pd, In, Sn, Cs, Ba, Eu, Re, Os, Tl and Pb, though seldom with some of them. Smaller ones, of up to about 7 meV per atom, also turned up with some of the other elements, most often Mo and W."}, "notes": ["The dispersion term of r²SCAN+D4 can change abruptly with an atom's number of neighbours. As we scaled measured crystals' cells, this put steps of up to 36 meV per atom in the energies of some with Mn. We didn't check this crystal or its elements' references for such a step. One could make its cell and energy wrong."], "caution": "Some of these results are doubtful; see the notes after them.", "values": {"volume_Å3_per_atom": 22.8, "density_g_per_cm3": 3.05, "formation_energy_eV_per_atom": -1.674, "band_gap_eV": 3.28, "least_direct_gap_eV": 3.28, "magnetic_order": "antiferromagnetic", "net_spin_moment_μB_per_formula_unit": 0.0, "largest_atomic_spin_moment_μB": 4.44}, "structure": {"cell": {"a": 3.668, "c": 17.611}, "sites": [["Mn", "3a", 0, 0, 0], ["Cl", "6c", 0, 0, 0.2545]], "relaxed_in": "r²SCAN+D4", "starting_structure": "a calculated one from the Alexandria database", "before_relaxation": {"space_group": "R-3m", "cell": {"a": 3.71, "c": 19.604}, "sites": [["Mn", "3a", 0, 0, 0], ["Cl", "6c", 0, 0, 0.263]]}}, "notes_on_the_results": {"notes": ["Relaxed MnCl₂: space group R-3m, 3 atoms in the primitive cell, 22.80 Å³ per atom, 3.05 g/cm³", "Neighbours: Mn has 6 Cl at 2.53 Å [MnCl₆ octahedron]. Cl has 3 Mn at 2.53 Å. The shortest Mn–Mn distance is 3.67 Å.", "The strongest bonds, judged by their lengths, form layers, and the shortest contact between those is Cl–Cl at 3.75 Å.", "Formation energy: −1.674 eV per atom, from antiferromagnetic δ-Mn (space group Im-3m, not its usual form) and Cl₂ molecules.", "Magnetism: antiferromagnetic, with no net moment. Spins are opposed in 2/3 of the Mn–Mn pairs at 3.67 Å. The spins form (110) layers 1.8 Å apart, two up and two down. The moments within atomic spheres, whose radii are about 0.4 of each atom's shortest bond and so grow with it, are Mn ±4.44, Cl ±0.03 μB.", "This is the lowest state found from ten collinear starts. On the structure relaxed from parallel spins, rougher runs with fewer k-points give the states these energies in meV per Mn, by the share of Mn–Mn pairs that are opposed: this order (2/3 at 3.68 Å, 1/3 at 6.24 Å and 1/3 at 6.37 Å), −3.2; 2/3 at 3.68 Å, 2/3 at 6.24 Å and 1/3 at 6.37 Å, −2.8; 2/3 at 3.68 Å, 1/3 at 6.24 Å and 2/3 at 6.37 Å, −2.2; 2/3 at 3.68 Å, 2/3 at 6.24 Å and 2/3 at 6.37 Å, −1.8; parallel, 0. With each relaxed and with the full k-points, this state lies 3.6 meV per Mn below parallel spins. In the rougher runs, another order has nearly this one's energy, and a gap in r²SCAN+D4 that is about 0.4 eV narrower. The list leaves out further states, from −0.8 up.", "This order shifts atoms by up to 0.01 Å, which is averaged out in the structure above.", "Band gap (r²SCAN+D4): 3.28 eV, direct. That is in the zone of the magnetic cell, which is 4 times as large as the crystal's primitive cell and folds its bands."]}, "run_times": {"this_calculation": ["The learned potential PET-OMat, first guess at the structure, which DFT may not use (3 atoms): 12 s on 4 vCPUs (AMD EPYC).", "r²SCAN+D4 single point, 12 runs (spin-polarised): from 2 s (3 atoms, 108 k-points, light settings) to 26 s (6 atoms, 128 k-points, light settings) on 4 vCPUs, summing to 2.5 min.", "r²SCAN+D4 relaxation, 4 runs (3 atoms, spin-polarised): from 15 s (196 k-points, 4 steps) to 31 s (108 k-points, 10 steps) on 4 vCPUs (Intel Xeon), summing to 76 s.", "r²SCAN+D4 relaxation, 2 runs (spin-polarised): 72 s (6 atoms, 432 k-points, 7 steps) and 2.4 min (12 atoms, 216 k-points, 5 steps) on 16 vCPUs (Intel Xeon).", "r²SCAN+D4 single point with band energies, 3 runs (12 atoms, 216 k-points, spin-polarised): from 15 s (bands at 85 k-points) to 15 s (bands at 20 k-points) on 16 vCPUs (AMD EPYC), summing to 45 s.", "Together these used 85 vCPU-minutes."]}}